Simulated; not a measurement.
{"formula": "ScCu4ZnAl2", "space_group": "R-3m", "property": "orbital make-up of the electronic states", "method": {"name": "r²SCAN, with Löwdin's projections of the states", "program": "our DFT code", "known_error": "In our tests on 61 crystals, our DFT code and VASP agreed within 0.05 eV on a centre and 1 point on a share nine times in ten, but another choice of orbitals often changes a share by 10 to 60% of itself, and typically moves a centre by 0.1 eV, or by 0.3 for an early metal's d and 0.7 for a metal's p."}, "notes": ["Our DFT code projects the states on free atoms' orbitals, made orthogonal by Löwdin's method, and our own script averages over energy, so counts and shares are approximate.", "A shell's centre is the mean energy of the middle 80% of its filled states, over all its element's atoms, and its marks are the means around their 10% and 90% points. Its count includes its share of the bonds, so a formally empty shell has one too.", "In our tests against measurement (in arXiv:1505.05245 and arXiv:2007.11150), r²SCAN put the d states of Zn and Cd 1.6 to 3.2 eV too high.", "Energies are from the Fermi level, and states are counted down to −12 eV, or −17 for Sc 3d, Zn 3d and Al 3p. A shell may have gaps between its marks, so its centre is a mean and needn't be a level. Weight in a distant band can pull a mark far out, and the centre too.", "Densities of states are of both spins, and are converged to about 5%, except beside narrow peaks and in dips. Those at the Fermi level are averaged over about 0.1 eV, so beside a steep edge they take in its tail.", "The rest of the states lies in shells that aren't named, such as most elements' outer s, or in no orbital, as between the atoms. Most metals' empty p shells aren't projected on, so their neighbours' counts and shares take in part of that weight.", "The d shell of Sc is wide enough to take in part of the neighbours' states, so its weight in the filled states and at the Fermi level can be too high."], "structure": {"cell": {"a": 4.183, "c": 22.126}, "sites": [["Sc", "3a", 0, 0, 0], ["Cu", "6c", 0, 0, 0.127], ["Cu", "6c", 0, 0, 0.3905], ["Zn", "3b", 0, 0, 0.5], ["Al", "6c", 0, 0, 0.2489]], "relaxed_in": "r²SCAN", "starting_structure": "a calculated one from the Alexandria database"}, "values": {"filled_shells": {"Sc 3d": {"electrons_per_atom": 2.0, "centre_eV": -2.03, "lower_mark_eV": -5.3, "upper_mark_eV": -0.2}, "Cu 3d": {"electrons_per_atom": 9.7, "centre_eV": -3.63, "lower_mark_eV": -4.6, "upper_mark_eV": -2.8}, "Zn 3d": {"electrons_per_atom": 10.0, "centre_eV": -7.84, "lower_mark_eV": -8.1, "upper_mark_eV": -7.1}, "Al 3p": {"electrons_per_atom": 3.0, "centre_eV": -3.4, "lower_mark_eV": -7.1, "upper_mark_eV": -0.6}}, "states_at_the_fermi_level_per_eV_per_atom": 0.44, "mean_states_per_eV_per_atom_in_ranges_from_the_fermi_level": {"−1.5 to 0 eV": 0.38, "−0.3 to 0 eV": 0.42, "0 to 0.3 eV": 0.42, "0 to 1.5 eV": 0.3}, "shares_at_the_fermi_level_percent": {"Sc 3d": 34, "Al 3p": 29, "Cu 3d": 13, "the rest": 24}, "states_at_the_fermi_level_per_eV_per_atom_of_its_element": {"Sc 3d": 1.22, "Cu 3d": 0.11, "Zn 3d": 0.013, "Al 3p": 0.51}}, "ground_state": {"method": "r²SCAN", "program": "our DFT code", "energy_above_hull_meV_per_atom": 90, "magnetic_order": "none"}, "notes_on_the_results": {"notes": ["Within 1.5 eV of the Fermi level the density of states, per eV and atom and averaged over about 0.1 eV, is highest (0.44) at the Fermi level. Within 1.5 eV of the Fermi level it is lowest (0.17) at +0.90 eV."]}, "run_times": {"this_property": ["Our DFT code, r²SCAN single point with density of states (8 atoms, 10×10×10 k-mesh, 18×18×18 k-mesh for the density of states): 46 s on 16 vCPUs (Intel Xeon)."]}}